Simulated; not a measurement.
{"formula": "Co2(AsO4)Cl", "space_group": "P2_1/m", "property": "electric field gradients and quadrupole couplings", "method": {"name": "r²SCAN+U (U = 2.3 eV on Co)", "program": "dft", "known_error": "In our tests on 74 crystals, none a known magnet or with a U, 83 quadrupole couplings lay typically 10% from the measured ones, but small ones can be far off, and in four salts with nearly degenerate d orbitals Fe's Mössbauer splittings were mostly 1.6 to 3 times too large."}, "notes": ["The gradients are for atoms at rest. Vzz is the tensor's principal value of largest size. A coupling is the size of eQVzz/h, for the isotope's tabulated quadrupole moment Q (Stone, IAEA, INDC(NDS)-0833, 2021). A site's number counts its element's sites in the structure's order.", "The gradients are those of the magnetic state, whose order, uneven filling of the orbitals or slight distortion can give a site a gradient or an asymmetry that the structure's symmetry forbids. Where it makes a site's atoms differ, the largest is given. An NQR line leaves out the hyperfine field of that order, which would split it.", "The remaining notes are on the crystal's structure and ground state.", "In our tests on oxides, the gap in r²SCAN with a U missed measured ones by 0.5 eV on average, and was about as often too wide as too narrow.", "r²SCAN+U can choose the wrong magnetic order, or give one to a crystal that really has none."], "caution": "The crystal's structure or ground state is in some doubt; see the notes after the results.", "structure": {"cell": {"a": 4.979, "b": 6.672, "c": 6.791, "beta": 90.77}, "sites": [["Co", "2a", 0, 0, 0], ["Co", "2e", 0.3485, 0.25, 0.2649], ["As", "2e", 0.4928, 0.25, 0.7622], ["O", "2e", 0.2451, 0.25, 0.9396], ["O", "2e", 0.33, 0.25, 0.5494], ["O", "4f", 0.3079, 0.5468, 0.1989], ["Cl", "2e", 0.8352, 0.25, 0.2424]], "relaxed_in": "r²SCAN+U (U = 2.3 eV on Co)", "starting_structure": "a measured one from the Crystallography Open Database"}, "values": {"sites": {"Co1": {"Vzz_1e21_V_per_m2": -9.48, "asymmetry": 0.6, "isotope": "59Co", "quadrupole_coupling_size_MHz": 96.3, "highest_NQR_line_MHz": 19.9}, "Co2": {"Vzz_1e21_V_per_m2": -11.7, "asymmetry": 0.08, "isotope": "59Co", "quadrupole_coupling_size_MHz": 119, "highest_NQR_line_MHz": 25.5}, "As": {"Vzz_1e21_V_per_m2": -6.42, "asymmetry": 0.47, "isotope": "75As", "quadrupole_coupling_size_MHz": 48.2, "highest_NQR_line_MHz": 25.0}, "O1": {"Vzz_1e21_V_per_m2": 11.5, "asymmetry": 0.21, "isotope": "17O", "quadrupole_coupling_size_MHz": 7.14, "highest_NQR_line_MHz": 2.12}, "O2": {"Vzz_1e21_V_per_m2": 14.5, "asymmetry": 0.01, "isotope": "17O", "quadrupole_coupling_size_MHz": 9.0, "highest_NQR_line_MHz": 2.7}, "O3": {"Vzz_1e21_V_per_m2": 12.9, "asymmetry": 0.43, "isotope": "17O", "quadrupole_coupling_size_MHz": 8.0, "highest_NQR_line_MHz": 2.32}, "Cl": {"Vzz_1e21_V_per_m2": 6.05, "asymmetry": 0.5, "Vzz_axis": "at 14° to its shortest bond (to Co)", "isotope": "35Cl", "quadrupole_coupling_size_MHz": 11.9, "highest_NQR_line_MHz": 6.21}}}, "ground_state": {"method": "r²SCAN+U", "program": "dft", "energy_above_hull_meV_per_atom": 0, "magnetic_order": "antiferromagnetic"}, "notes_on_the_results": {"notes": ["By Löwdin's projections, Cl's p orbital along the axis of Vzz holds 1.81 electrons, and the two across it 1.89 each on average. These counts move charge from anions to cations, so they compare only between sites with like neighbours, and to about 0.03 electron. In our tests an imbalance of under 0.2 electron followed the gradient poorly.", "The remaining notes are on the crystal's structure and ground state.", "The electrons with a U may settle in several states, and this is the lowest that a search found in this cell."]}, "run_times": {"this_property": ["r²SCAN+U single point with electric field gradients (32 atoms, 100 k-points, spin-polarised): 1.7 min on 16 vCPUs (AMD EPYC).", "r²SCAN+U single point (32 atoms, 100 k-points, spin-polarised): 1.8 min on 16 vCPUs (AMD EPYC).", "Together these used 55 vCPU-minutes."]}}